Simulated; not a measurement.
{"formula": "CaAlH5", "space_group": "P2_1/c", "property": "orbital make-up of the electronic states", "method": {"name": "r²SCAN, with Löwdin's projections of the states", "program": "our DFT code", "known_error": "In our tests on 61 crystals, our DFT code and VASP agreed within 0.05 eV on a centre and 1 point on a share nine times in ten, but another choice of orbitals often changes a share by 10 to 60% of itself, and typically moves a centre by 0.1 eV, or by 0.3 for an early metal's d and 0.7 for a metal's p."}, "notes": ["Our DFT code projects the states on free atoms' orbitals, made orthogonal by Löwdin's method, and our own script averages over energy, so counts and shares are approximate.", "A shell's centre is the mean energy of the middle 80% of its filled states, over all its element's atoms, and its marks are the means around their 10% and 90% points. Its count includes its share of the bonds, so a formally empty shell has one too.", "Energies are from the valence-band top, and states are counted down to −12 eV, or −17 for Al 3p. A shell may have gaps between its marks, so its centre is a mean and needn't be a level. Weight in a distant band can pull a mark far out, and the centre too.", "The shares of the highest filled and the lowest empty state are means over any states that are degenerate with them. Those within 0.3 eV can differ, since a flatter band nearby can outweigh that state.", "The rest of the states lies in shells that aren't named, such as most elements' outer s, or in no orbital, as between the atoms. Most metals' empty p shells aren't projected on, so their neighbours' counts and shares take in part of that weight.", "The empty d shell of Ca is projected on for the shares, and not for the counts.", "The d shell of Ca is wide enough to take in part of the neighbours' states, so its weight in the filled states can be too high.", "The remaining notes are on the crystal's structure and ground state.", "The gap in r²SCAN is typically 20 to 30% too narrow, by our tests."], "values": {"filled_shells": {"Al 3p": {"electrons_per_atom": 2.0, "centre_eV": -3.52, "lower_mark_eV": -5.5, "upper_mark_eV": -2.0}, "H 1s": {"electrons_per_atom": 1.4, "centre_eV": -2.86, "lower_mark_eV": -6.5, "upper_mark_eV": -0.8}}, "shares_within_0.3_eV_of_the_valence_band_top_percent": {"H 1s": 86, "Ca 3d": 7, "Al 3p": 3, "the rest": 4}, "shares_within_0.3_eV_of_the_conduction_band_bottom_percent": {"Ca 3d": 78, "Al 3p": 7, "H 1s": 3, "the rest": 13}, "shares_of_the_highest_filled_state_percent": {"H 1s": 88, "Ca 3d": 4, "Al 3p": 3, "the rest": 5}, "shares_of_the_lowest_empty_state_percent": {"Ca 3d": 80, "Al 3p": 6, "H 1s": 3, "the rest": 11}}, "structure": {"cell": {"a": 8.309, "b": 6.901, "c": 12.346, "beta": 128.4}, "sites": [["Ca", "4e", 0.1595, 0.2296, 0.3497], ["Ca", "4e", 0.2815, 0.7693, 0.0433], ["Al", "4e", 0.2863, 0.2196, 0.6579], ["Al", "4e", 0.3059, 0.6921, 0.3106], ["H", "4e", 0.0612, 0.2137, 0.6308], ["H", "4e", 0.111, 0.7115, 0.1395], ["H", "4e", 0.1503, 0.5639, 0.3359], ["H", "4e", 0.1957, 0.6135, 0.8373], ["H", "4e", 0.2356, 0.057, 0.5381], ["H", "4e", 0.2281, 0.0979, 0.0461], ["H", "4e", 0.3842, 0.0296, 0.7875], ["H", "4e", 0.389, 0.1444, 0.3027], ["H", "4e", 0.4531, 0.6965, 0.7759], ["H", "4e", 0.4961, 0.6951, 0.4826]], "relaxed_in": "r²SCAN", "starting_structure": "a measured one from the Crystallography Open Database"}, "ground_state": {"method": "r²SCAN", "program": "our DFT code", "energy_above_hull_meV_per_atom": 0, "magnetic_order": "none"}, "run_times": {"this_property": ["Our DFT code, r²SCAN single point with density of states, 2 runs (56 atoms, 36 k-points, 336-point k-mesh for the density of states): 52 to 66 s each on 16 vCPUs (AMD EPYC).", "Of these, the runs added for the analysis of the shells (methods run: r²SCAN) used 18 vCPU-minutes.", "Of these, the runs added for the analysis of the band edges (methods run: r²SCAN) used 14 vCPU-minutes.", "A calculation may also rest on runs that weren't added for it."]}}